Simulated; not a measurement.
{"formula": "CdTc2O8", "space_group": "P-3m1", "property": "one free layer's structure and bands, and the energy to peel it off the crystal", "method": {"name": "r²SCAN+rVV10, with HSE06 for the gap that is marked so", "program": "dft", "known_error": "In our tests its exfoliation energies lay within the wide scatter of measurements for three crystals and 35% under the one measurement for a fourth, the gaps of 11 monolayers were on average a fifth narrower than tunnelling spectra give on a substrate (which itself narrows them), and the ionisation energies of three dichalcogenides were within 0.15 eV of the usual values on a substrate, so that with the narrow gaps their affinities came out 0.4 to 0.6 eV too large, while wide-gap BN's ionisation energy was 1.5 eV too small. Those tests were all without HSE06."}, "notes": ["Energies are for each Å² that the layer has in the crystal.", "The layer's values leave out spin–orbit coupling.", "The shortest contact between the crystal's layers is O–O.", "The layer was relaxed with about 14 Å of vacuum between its images, keeping its symmetry, and wasn't tested for distortions or unstable vibrations. Its cell is converged to about 0.3% by its stress, with any steps made between relaxations in fixed cells.", "The space group and the ground state are the bulk crystal's, as are the sizes of the errors in the later notes, though their warnings about the method hold for the layer too.", "The remaining notes are on the crystal's structure and ground state.", "The gap in r²SCAN+rVV10 is typically 20 to 30% too narrow, by our tests."], "caution": "Some of these results are doubtful; see the notes after them.", "values": {"exfoliation_energy_meV_per_Å2": 22.9, "exfoliation_energy_meV_per_atom": 68, "layer_band_gap_eV": 4.05, "layer_gap_is_direct": null, "layer_least_direct_gap_eV": 4.07, "layer_least_direct_gap_at": "M", "layer_band_gap_hse06_eV": 5.12, "layer_ionisation_energy_eV": 9.11, "layer_electron_affinity_eV": 5.06, "layer_magnetic_order": "none", "layer_thickness_between_outermost_nuclei_Å": 7.05, "layer_strain_when_freed_percent": -2.5, "layer_spacing_in_the_crystal_Å": 4.94, "shortest_contact_between_layers_Å": 3.11}, "structure": {"free_layer": {"layer_group_in_its_standard_setting": "p-3m1", "cell": {"a": 6.004, "b": 6.004, "gamma": 120.0}, "columns": ["element", "x", "y", "height_Å"], "atoms": [["Cd", 0.0, 0.0, 0.0], ["Tc", 0.3333, 0.6667, -1.853], ["Tc", 0.6667, 0.3333, 1.853], ["O", 0.3333, 0.6667, -3.526], ["O", 0.1769, 0.3538, -1.285], ["O", 0.1769, 0.8231, -1.285], ["O", 0.6462, 0.8231, -1.285], ["O", 0.3538, 0.1769, 1.285], ["O", 0.8231, 0.1769, 1.285], ["O", 0.8231, 0.6462, 1.285], ["O", 0.6667, 0.3333, 3.526]], "relaxed_in": "r²SCAN+rVV10"}, "bulk_crystal": {"cell": {"a": 6.16, "c": 4.941}, "sites": [["Cd", "1a", 0, 0, 0], ["Tc", "2d", "1/3", "2/3", 0.344], ["O", "2d", "1/3", "2/3", 0.6859], ["O", "6i", 0.1798, 0.8202, 0.2388]], "relaxed_in": "r²SCAN+rVV10", "starting_structure": "a calculated one from the Open Quantum Materials Database"}}, "ground_state": {"method": "r²SCAN+rVV10", "program": "dft", "energy_above_hull_meV_per_atom": 0, "magnetic_order": "none"}, "notes_on_the_results": {"notes": ["The layer's gap comes out indirect, with its valence top at Γ and its conduction bottom at M, but by under 0.1 eV, too little for the method to settle.", "In HSE06, by the DFT code, at the same positions and without spin–orbit coupling, the layer's gap is 5.12 eV, direct or nearly so. The crystal's gap in HSE06 is 4.71 eV."]}, "run_times": {"this_property": ["r²SCAN+rVV10 single point, 4 runs (11 atoms): from 6 s to 13 s (both of those: 96 k-points) on 4 vCPUs, summing to 41 s.", "r²SCAN+rVV10 relaxation in a fixed cell, 4 runs (11 atoms, 16 k-points, cell with vacuum): from 16 s to 19 s (both of those: 5 steps) on 4 vCPUs (AMD EPYC), summing to 69 s.", "r²SCAN+rVV10 single point with band energies, 2 runs (11 atoms, 16 k-points, cell with vacuum): 8 s (bands at 26 k-points) and 10 s (bands at 46 k-points) on 16 vCPUs (AMD EPYC).", "HSE06 single point with band energies, 2 runs (11 atoms): 12 s (36 k-points, bands at 6 k-points) and 18 s (9 k-points, bands at 3 k-points, cell with vacuum) on 16 vCPUs (AMD EPYC).", "Together these used 20 vCPU-minutes."]}}